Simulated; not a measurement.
{"formula": "Cr2RhC", "space_group": "R3m", "property": "magnetocrystalline anisotropy and orbital moments", "method": {"name": "r²SCAN with spin–orbit coupling, in the projected form, by second variation, summed by tetrahedra, without the spins' canting", "program": "dft", "known_error": "On 20 ferromagnetic metals in our tests, given their measured structures and orders, it had the measured easy direction for 16 and the anisotropy constant within a factor of two for 10, but another order can reverse its sign. r²SCAN has no unique form for spins that can tilt. On 60 random magnets with small cells, in the DFT code but with smearing, older PAW data and coarser k-meshes, the spin–orbit part in its multicollinear form, which we trust less, differed from the projected form's by a median of 21%, and had the other sign for 6."}, "notes": ["The anisotropy is for 0 K, and includes the dipolar energy. We haven't tested the orbital moments against measurements.", "The remaining notes are on the crystal's structure and ground state.", "r²SCAN puts the magnetic metals Cr, Fe and Co too low in energy beside many of their compounds, so one that has been made can seem unstable, most of all where that element is among its competing phases.", "r²SCAN can give a metal moments that are too large, or that the real one lacks, and can choose the wrong order."], "caution": "The crystal's structure or ground state is in some doubt; see the notes after the results.", "values": {"anisotropy_constant_MJ_per_m3": 0.28, "anisotropy_energy_meV_per_magnetic_atom": 0.038, "easy_axis": "[1 0.50 −0.14]", "hard_axis": "[1 0.50 0.11]", "direction_is_clear_of_the_k_point_error": true, "orbital_moments_μB": {"spins along [1 0.50 −0.14]": {"Cr1": -0.003, "Rh": -0.005}, "spins along b": {"Cr1": -0.001, "Rh": 0.006}}}, "structure": {"cell": {"a": 2.795, "c": 19.411}, "sites": [["Cr", "3a", 0, 0, 0], ["Cr", "3a", 0, 0, 0.2155], ["Rh", "3a", 0, 0, 0.442], ["C", "3a", 0, 0, 0.6059]], "relaxed_in": "r²SCAN", "starting_structure": "a calculated one from the Alexandria database"}, "ground_state": {"method": "r²SCAN", "program": "dft", "energy_above_hull_meV_per_atom": 71, "magnetic_order": "antiferromagnetic"}, "notes_on_the_results": {"notes": ["In the calculated order, spins are opposed in 2/3 of the Cr1–Cr1 pairs at 2.79 Å and in 2/3 of the Cr2–Cr2 pairs at 2.79 Å. An element's sites are numbered as they come in the structure. The real crystal's pattern can be another.", "Spin–orbit coupling is added to the collinear state by second variation. In r²SCAN the spin moments within atomic spheres are Cr1 ±1.67, Cr2 ±1.17, Rh ±0.05 μB.", "The easiest direction is [1 0.50 −0.14]. Spins along b cost 0.0383 meV per magnetic atom more, and along [1 0.50 0.11], the hardest, 0.1394. The barrier between the first two is K = 0.281 MJ/m³, to within about 0.047 from the k-points and how they are summed. The order has less symmetry than the crystal, and this is for the domain whose spins are reversed by the shortest step along [110] and kept by that along b.", "In meV per magnetic atom, the energy along b less that along [1 0.50 −0.14] is made of +0.056 from spin–orbit coupling in second variation with smearing, −0.001 from removing the smearing and −0.016 from the dipolar fields between the atoms (without a sample's shape). Half the change in each element's spin–orbit energy is Cr +0.023, Rh +0.032, C +0.000. That splits what two elements cause together equally between them, and would add up to the first part if second order were exact.", "Orbital moments are means over a site's atoms, projected on orthogonalised (Löwdin) atomic orbitals, in second variation, and positive where parallel to the atom's spin.", "The dipolar part is summed over the spin density of the run without spin–orbit coupling. It leaves out each atom's field on itself, taking an atom to be all the points that lie nearest to it.", "In its projected form, r²SCAN sees the spin density only along the direction that is being tested, so a tilt of the spins away from that direction has no exchange field. Symmetry lets the spins cant when they lie along some of these directions. The projected form leaves out the energy of that canting, which can exceed the whole anisotropy, and reverse its sign.", "The finest k-mesh has 3,456 points. The directions' energies are summed on it by tetrahedra, which have no smearing but converge more slowly with the k-mesh. The density, the spin and orbital moments and the elements' shares have a Gaussian smearing of 0.1 eV. The PAW data and the cutoff, of 528 eV, are the defaults of the DFT code.", "The remaining notes are on the crystal's structure and ground state.", "In its magnetic order, a distortion shifts atoms by up to 0.04 Å, which is averaged out in the structure that is given."]}, "run_times": {"this_property": ["r²SCAN single point (8 atoms, 432 k-points, spin-polarised): 24 s on 4 vCPUs (Intel Xeon).", "NumPy and SciPy, dipolar sum over the spin density: 2 s on 4 vCPUs (Intel Xeon).", "r²SCAN single point with force-theorem magnetic anisotropy, continued from the converged state (8 atoms, 432 k-points, 3,456-point k-mesh for the non-self-consistent bands, spin-polarised): 6.6 min on 4 vCPUs (Intel Xeon).", "Together these used 28 vCPU-minutes."]}}